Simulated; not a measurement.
{"formula": "Cs3Mn2Br7", "space_group": "I4/mmm", "property": "refractive index and optical absorption", "method": {"name": "r²SCAN+U+rVV10 by independent particles, moved to HSE06's gap, without excitons, local fields, phonons or spin–orbit coupling", "program": "dft", "known_error": "We have no test on magnets, and in our tests on 54 other crystals with direct gaps over 1.2 eV, it missed the refractive index measured below the gap by 3% on average."}, "notes": ["In a magnet one shift for all transitions is crude, and those within an ion's own shell, which colour many such crystals, are missing.", "The onsets share the error of HSE06's gap. We have no test on such salts of divalent manganese, and in our tests on ten ionic halides without moments, to which it gave 4 to 6 eV, HSE06 was 1.1 to 2.6 eV narrower than the measured band gap.", "The remaining notes are on the crystal's structure and ground state.", "In our tests on five chlorides and bromides, the gap in r²SCAN with a U was up to 1.5 eV too narrow.", "r²SCAN+U+rVV10 can choose the wrong magnetic order, or give one to a crystal that really has none."], "values": {"refractive_index_at_long_wavelengths": 1.82, "electronic_permittivity": 3.32, "refractive_index_at_589_nm": 1.86, "birefringence_at_long_wavelengths": 0.001, "birefringence_at_589_nm": 0.003, "abbe_number": 29, "onset_of_direct_absorption_at_1_per_μm_eV": 4.79, "onset_above_band_gap_eV": 0.38, "onset_of_direct_absorption_at_10_per_μm_eV": 5.09, "direct_absorption_at_589_nm_per_μm": 0, "efficiency_of_an_ideal_solar_cell_0.5_μm_thick_by_direct_absorption_percent": 0.0}, "structure": {"cell": {"a": 5.381, "c": 28.224}, "sites": [["Cs", "2a", 0, 0, 0], ["Cs", "4e", 0, 0, 0.1817], ["Mn", "4e", 0, 0, 0.4029], ["Br", "2b", 0, 0, 0.5], ["Br", "4e", 0, 0, 0.309], ["Br", "8g", 0, 0.5, 0.0935]], "relaxed_in": "r²SCAN+U+rVV10 (U = 1.7 eV on Mn)", "starting_structure": "a calculated one from the Alexandria database"}, "ground_state": {"method": "r²SCAN+U+rVV10", "program": "dft", "energy_above_hull_meV_per_atom": 14, "magnetic_order": "antiferromagnetic"}, "notes_on_the_results": {"notes": ["Every transition is moved up by 0.63 eV, which makes the least direct gap 4.62 eV, as in HSE06. The band gap in HSE06 is 4.41 eV, and without phonons nothing is absorbed between the two.", "The transition across r²SCAN+U+rVV10's least direct gap is forbidden or nearly so: its Kane energy 2|p|²/m is under 0.01 eV. The first transition at that point whose mean Kane energy is 1 eV or more lies 0.27 eV higher.", "Some polarisation reaches 1 per μm at 4.71 eV, and at 4.84 eV all of them do, a spread of 0.13 eV. By axis, it is first reached at 4.71 eV across c and 4.84 eV along c.", "Up to 12 eV, the mean ε₂, smoothed by 0.1 eV, has peaks of 2.8 at 5.7 eV, 4.1 at 7.5 eV and 4.1 at 8.8 eV."]}, "run_times": {"this_property": ["HSE06 single point with band energies (24 atoms, 9 k-points, bands at 6 k-points, spin-polarised): 38 s on 32 vCPUs (Intel Xeon).", "r²SCAN+U+rVV10 single point with independent-particle optics (24 atoms, 48 k-points, 24-point k-mesh for the optics, 266 bands, k·p interpolation between the k-points, spin-polarised): 2.2 min on 16 vCPUs (Intel Xeon).", "r²SCAN+U+rVV10 single point with independent-particle optics (24 atoms, 48 k-points, 1 k-point for the optics, 86 empty bands, spin-polarised): 41 s on 16 vCPUs (AMD EPYC).", "Together these used 67 vCPU-minutes."]}}